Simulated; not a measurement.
{"fragment": "Al(C2H5)2Cl", "formula": "AlC4H10Cl", "face": "NiAl(110)", "about": "Part of a network of reactions for the thermal atomic layer deposition of NiAl on itself. The slab was cut from the crystal at rev-vdW-DF2's lattice (a = 2.881 Å), and is 6.2 Å thick, with its lowest 50% of atoms held and Al and Ni outermost. In rev-vdW-DF2 it had the lowest surface energy of 8 endings of 5 low-index faces that aren't polar, each in its smallest cell, at chemical potentials midway between those of the film's equilibria with its two neighbouring solids. In rev-vdW-DF2's tests of this slab with Cl, CO and an adatom, a finer k-mesh than the energies' moved an energy of adsorption by up to 0.02 eV (1.2%), a wider cell (where the site was the same) by 0.01 eV (1.1%), and more held layers by 0.04 eV (2.9%), where the percentages are of those energies' mean size.", "method": "Plane-wave PAW DFT. rev-vdW-DF2 made the structures and vibrations, from starts that learned potentials proposed, and r²SCAN+rVV10, optB88-vdW and RPBE are single points on those structures. optB88-vdW is close kin to rev-vdW-DF2, so their agreement shows little, and RPBE has no dispersion, so it binds large fragments too weakly. A star marks what is adsorbed. Each fragment is alone in its cell on a clean face, where a film that grows is crowded and rough. Energies are electronic, with no zero-point energy unless they say so. The slab is Al32Ni32, with its lowest 32 atoms held, in a cell of 0.94 nm² by 25 Å, with a dipole correction. Its k-mesh is 2×2 shifted for structures and 3×3 for energies, which are extrapolated from a Gaussian smearing of 0.2 eV. Each energy had a search for lower electronic states. rev-vdW-DF2's also tested for a magnet, and the other methods have spin only where it found one. Free molecules and solids were relaxed in rev-vdW-DF2 too, in cells and meshes of their own, and each method has one cutoff for them and the slab. Atoms count as bonded within 1.22 times the sum of their covalent radii plus 0.1 Å, and hollows of different stacking aren't told apart. Wavenumbers are with the slab held still, so by the reduced mass the stretch of a bond to one of its atoms is too low, by up to about half where that atom is much the lighter.", "search": "The learned potential PET-MAD relaxed 112 starts, which were made by docking it at random sites. It then tried 96 changes to the lowest. Another learned potential relaxed 144 more starts. DFT relaxed 5 of the proposed structures.", "known_errors": ["Against 9 binding energies of H, O and small molecules on Ru, Rh and Ir, derived from measurements, the mean absolute error was 0.33 eV (29% of the mean size) in rev-vdW-DF2, 0.49 (43%) in r²SCAN+rVV10, 0.33 (29%) in optB88-vdW and 0.29 (25%) in RPBE. In rev-vdW-DF2, all of them were too strong. RPBE's error is mostly that of NH₃ and two alkanes, which it binds too weakly or not at all. In rev-vdW-DF2, 7 differences between them of over 0.2 eV (0.61 on average) were 25% off, and 100% had the right sign. So rev-vdW-DF2 missed our pass mark (0.2 eV and 25%, with differences under 50% off and 85% right in sign). Trends between faces are barely tested. No measured case had a halogen, a precursor or a large ligand, or was on Mo or a compound.", "In all 26 whole reactions that were checked against tabulated enthalpies (of metal halides, carbonyls and RuO₄), all four methods put the way from the gaseous precursor to the film too far uphill, by a mean 1.6 to 1.9 eV a molecule (47% to 57% of the mean size). Their spread doesn't show this error, and how it's shared among the steps is unknown.", "A random 75 early fragments were searched again, about three times as hard and from another seed. In rev-vdW-DF2 that found a state over 0.1 eV lower (3% of a mean formation energy) in 6 of them, by at most 0.8 eV. The larger ones among them had had about 50 to 65 starts on PET-MAD, where later ones have 112."], "first_starts_that_became_something_else_on_PET-MAD": {"Al(C2H5)Cl* + C2H5*": 1}, "adsorption_energy_eV": {"reaction": "Al(C2H5)2Cl(g) → Al(C2H5)2Cl*", "rev-vdW-DF2": -1.34, "r²SCAN+rVV10": -1.47, "optB88-vdW": -1.41, "RPBE": -0.23, "range": "1.24 eV, 111% of their mean size (0.13 eV without RPBE)", "signs": "agree"}, "formation_energy_eV": {"reaction": "Al(solid) + 4 CH4(g) + HCl(g) → Al(C2H5)2Cl* + 3.5 H2(g)", "rev-vdW-DF2": 0.39, "r²SCAN+rVV10": 0.55, "optB88-vdW": 0.09, "RPBE": 1.9, "range": "1.81 eV, 247% of their mean size (0.46 eV without RPBE)", "signs": "agree"}, "desorption": {"about": "Whole, by detailed balance with an ideal gas, assuming that every collision sticks with no barrier, on 15 sites a nm². It may react sooner. The adsorbate's atoms vibrate harmonically on a rigid slab, with imaginary modes and those under 50 cm⁻¹ raised to that, which understates the entropy of what is loosely bound.", "°C": [200, 300, 400], "rev-vdW-DF2_zero_point_change_on_adsorbing_eV": -0.01, "free_energy_of_adsorption_at_10_Pa_eV": {"rev-vdW-DF2": [-0.02, 0.24, 0.51], "r²SCAN+rVV10": [-0.15, 0.12, 0.38], "optB88-vdW": [-0.1, 0.17, 0.43]}, "log10_rate_constant_per_s": {"rev-vdW-DF2": [3.6, 6.0, 7.6], "r²SCAN+rVV10": [2.3, 4.9, 6.6], "optB88-vdW": [2.8, 5.3, 7.0], "range": [1.3, 1.1, 1.0]}, "unbound_at_this_structure_or_too_weakly_bound_for_a_rate_in": ["RPBE"]}, "in_rev-vdW-DF2": {"bonded": "Al to 2 Al and 1 Ni; Cl to 1 Al", "bonds_to_the_slab_Å": {"Al1–Ni(s)": [2.48], "Al1–Al(s)": [3.12, 3.16], "Cl16–Al(s)": [2.37]}, "own_bonds_Å": {"Al1–C2": 1.99, "C2–C5": 1.54, "Al1–C9": 2.0, "C9–C12": 1.53, "Al1–Cl16": 2.38}, "bader_charge_e": -0.17, "bader_charges_e": {"Al1": 2.11, "C2": -0.63, "C5": 0.03, "C9": -0.65, "C12": 0.01, "Cl16": -0.85}, "work_function_eV": {"clean": 4.89, "with_it": 4.91}, "d_band_centre_of_the_bonded_atoms_when_clean_eV": -1.53, "largest_move_of_a_slab_atom_Å": 0.17, "wavenumbers_cm-1": "29 48 50 67 79 85 97 117 137 146 178 194 211 232 291 304 511 564 600 607 872 895 923 927 972 981 1145 1149 1194 1210 1355 1360 1379 1385 1431 1442 1444 1452 2873 2886 2887 2913 2923 2925 2940 2970 2975 2991", "poses_and_their_eV_above_it_on_the_structures_mesh": [["Al to 2 Al and 1 Ni; Cl to 1 Al", 0.0], ["Al to 1 Al and 1 Ni; Cl to 1 Al", 0.0], ["Al to 1 Ni; Cl to 1 Al", 0.0], ["Al to 2 Al and 2 Ni; Cl to 1 Ni", 0.15], ["Al to 1 Al and 2 Ni; Cl to 1 Ni", 0.15]], "structure_Å": "Al1 0.00 0.00 2.29; C2 0.95 -1.45 3.27; H3 2.04 -1.35 3.10; H4 0.67 -2.43 2.85; C5 0.64 -1.42 4.78; H6 1.16 -2.22 5.32; H7 -0.44 -1.55 4.97; H8 0.94 -0.47 5.24; C9 0.05 1.80 3.17; H10 -0.55 2.58 2.67; H11 -0.47 1.61 4.13; C12 1.48 2.29 3.42; H13 2.02 2.48 2.47; H14 1.50 3.24 3.99; H15 2.07 1.55 3.98; Cl16 -2.32 -0.50 2.53; Al(s) -0.64 2.02 0.00; Al(s) -2.31 -0.34 0.17; Ni(s) 0.21 -0.31 -0.17"}, "run_times": ["a search for a fragment's poses with the learned potential PET-MAD (80 atoms): 486 s on 16 vCPUs (AMD EPYC).", "relaxations with a learned potential, and not DFT (80 atoms): 34 s on one shared H100.", "rev-vdW-DF2 relaxation of a slab, 6 runs (64 to 80 atoms): 23 to 564 s each on 16 vCPUs (AMD EPYC, Intel Xeon).", "rev-vdW-DF2 single point on a slab, with a search for lower electronic states, 4 runs (64 to 80 atoms): 12 to 189 s each on 16 vCPUs (AMD EPYC).", "r²SCAN+rVV10 single point on a slab, with a search for lower electronic states, 2 runs (64 to 80 atoms): 68 to 137 s each on 16 vCPUs (AMD EPYC).", "optB88-vdW single point on a slab, with a search for lower electronic states, 2 runs (64 to 80 atoms): 25 to 95 s each on 16 vCPUs (AMD EPYC, Intel Xeon).", "RPBE single point on a slab, with a search for lower electronic states, 2 runs (64 to 80 atoms): 17 to 42 s each on 16 vCPUs (AMD EPYC).", "rev-vdW-DF2 force constants of an adsorbate by finite differences in the DFT code, 3 runs (80 atoms): 319 to 405 s each on 16 vCPUs (AMD EPYC)."]}